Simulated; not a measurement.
{"material": "amorphous Ge₃₅Sb₂₁S₃₁Te₁₃", "nominal_atomic_percent": {"Ge": 35.0, "S": 31.0, "Sb": 21.0, "Te": 13.0}, "how_its_cells_were_made": "A learned potential (a NEP) cooled 6 melts of about 100 atoms (starting temperature 1200 K) at 0.7 K/ps, under 0.3 GPa, and another, PET-MAD, annealed them. VASP, in r²SCAN+rVV10 without spin, then relaxed each glass's atoms and volume at 0 K. The melts were cooled under a load, which was chosen to bring six trial glasses near their measured densities. So fast a quench leaves more disorder than a real glass has, and the composition may really crystallise or unmix.", "cell": "Number 4 of 6. One cell's values scatter about the glass's.", "atoms_in_the_cell": {"Ge": 36, "S": 32, "Sb": 22, "Te": 13}, "structure": {"method": "A learned potential's quench, last relaxed in r²SCAN+rVV10 by our DFT code.", "cubic_cell_side_angstrom": 14.179, "positions_angstrom": {"Ge": [[0.2, 1.26, 2.05], [5.28, 2.27, 2.6], [3.5, 10.8, 13.94], [1.68, 12.29, 5.51], [10.85, 1.34, 5.26], [14.14, 13.68, 12.94], [8.14, 9.7, 2.37], [5.49, 11.25, 5.95], [13.52, 10.52, 3.05], [5.33, 0.39, 0.86], [8.15, 13.32, 3.43], [3.69, 0.48, 11.8], [11.35, 11.53, 2.25], [0.06, 7.02, 7.15], [9.23, 13.95, 1.25], [3.84, 9.57, 5.32], [3.81, 10.49, 9.25], [8.88, 11.94, 9.57], [2.54, 9.42, 7.42], [8.46, 2.02, 0.48], [11.77, 3.59, 4.33], [12.33, 7.34, 10.88], [11.18, 9.08, 6.91], [1.2, 6.92, 0.05], [7.62, 6.02, 7.86], [11.66, 11.54, 7.41], [0.26, 10.33, 13.59], [2.97, 11.11, 11.53], [7.3, 10.14, 8.73], [14.07, 3.42, 3.38], [12.41, 8.85, 4.69], [12.32, 13.46, 5.87], [1.99, 2.48, 0.68], [9.87, 5.34, 12.05], [8.01, 6.99, 11.44], [12.03, 4.68, 0.9]], "S": [[2.13, 3.74, 12.98], [2.09, 7.31, 8.04], [5.56, 9.2, 9.79], [5.05, 12.72, 11.74], [11.28, 5.34, 10.27], [12.79, 11.77, 13.27], [1.61, 11.67, 0.61], [13.65, 0.95, 6.74], [11.34, 13.79, 1.98], [1.07, 9.64, 11.66], [5.44, 6.55, 7.63], [3.2, 0.5, 0.05], [7.25, 9.96, 6.48], [2.1, 0.63, 3.29], [3.3, 8.64, 0.5], [13.9, 5.28, 1.93], [10.96, 7.34, 3.64], [12.84, 8.28, 8.41], [2.54, 10.77, 3.94], [0.8, 10.76, 7.13], [1.79, 13.09, 11.39], [9.12, 12.58, 13.65], [6.1, 10.72, 2.34], [6.59, 1.5, 13.47], [10.64, 3.72, 2.35], [13.75, 12.58, 4.29], [13.79, 8.56, 0.6], [12.32, 2.97, 13.64], [0.14, 7.63, 5.02], [6.24, 5.64, 11.09], [9.62, 12.56, 7.56], [8.69, 0.99, 4.6]], "Sb": [[10.11, 2.66, 12.56], [10.48, 10.39, 10.95], [7.54, 5.88, 1.21], [8.15, 4.62, 5.63], [10.85, 5.83, 5.59], [2.32, 1.39, 5.6], [7.8, 0.81, 7.83], [5.91, 11.96, 14.05], [0.28, 3.48, 11.37], [1.65, 4.26, 5.23], [12.83, 11.48, 9.83], [7.67, 3.42, 2.62], [9.89, 10.39, 0.3], [4.48, 7.49, 12.82], [5.51, 12.86, 3.78], [3.47, 4.14, 2.2], [4.55, 7.52, 3.75], [5.15, 4.95, 14.15], [0.69, 0.06, 8.75], [7.42, 7.35, 3.75], [5.15, 5.34, 5.53], [7.73, 4.12, 9.8]], "Te": [[9.07, 8.07, 9.06], [13.78, 4.48, 7.27], [5.2, 1.48, 5.08], [12.56, 0.11, 10.47], [8.02, 14.17, 10.5], [4.76, 12.64, 8.05], [0.66, 6.3, 11.33], [11.11, 6.76, 13.86], [9.51, 11.2, 4.23], [10.16, 2.42, 7.65], [7.03, 8.75, 13.21], [2.06, 2.42, 9.34], [5.76, 2.68, 8.52]]}}, "density": {"method": "The volume that VASP's r²SCAN+rVV10 gave after the learned potential's quench.", "known_error": "It was about 4% under the measured density in 32 chalcogenide glasses and films.", "g_per_cm3": 4.65}, "thermal_conductivity": {"method": "Calculated by the harmonic theory of Allen and Feldman, in r²SCAN+rVV10 without spin, by our plane-wave PAW DFT code. That relaxed the cell's atoms again at its volume, to 0.003 eV/Å, and found its force constants by perturbation theory, at 300 eV and Γ. They were interpolated to 4×4×4 wavevectors. The long-ranged forces of the Born charges are left out in this cell, where the filled and empty levels at that k-point, which may be a defect's, lie within 0.5 eV, and the levels there are smeared by 0.05 eV. A mode's diffusivity sums its couplings to the others by the heat flux, and we gave that sum's delta function a Gaussian's standard deviation of 0.44 meV, which is four spacings of the lower half of the modes. The modes have Bose–Einstein statistics, and the structure is frozen at every temperature. Anharmonicity, the long free paths of sound waves, any electrons' heat and a film's interfaces are left out.", "known_error": "It usually reads low, and it failed its check on changes. For about 35 chalcogenide glasses and films at room temperature, it gave a median of about 0.75 of the measured value, and 0.6 to 1.15 for eight in ten. Most bulk selenides read about 0.7, as did Ge₂Sb₂Te₅, the best-measured film, while one laboratory's films and two Te-rich glasses mostly read high. It followed the changes among bulk Ge–Ga–Se glasses, but among like tellurides it did worse than assuming none. Other temperatures are unchecked, and many such glasses soften or crystallise below 600 K.", "cautions": ["Some of these results are doubtful; see the notes after them."], "at_300_k_w_per_m_k": 0.172, "along_x_y_and_z_at_300_k_w_per_m_k": [0.171, 0.178, 0.166], "by_temperature_w_per_m_k": {"100 K": 0.155, "150 K": 0.164, "200 K": 0.168, "250 K": 0.17, "300 K": 0.172, "400 K": 0.173, "500 K": 0.173, "600 K": 0.174}, "notes_on_the_results": {"cautions": ["In this cell, some interpolated modes away from Γ are imaginary, and are left out."]}}, "run_times": ["r²SCAN+rVV10 relaxation, perturbation theory and Allen–Feldman sums in our DFT code (103 atoms): 738 s on 16 vCPUs (AMD EPYC)."]}